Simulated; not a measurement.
{"step": "SiCl2F* → SiClF* + Cl*", "face": "CoSi₂(111)", "about": "Part of a network of reactions for the thermal atomic layer deposition of CoSi2 on itself. The slab was cut from the crystal at rev-vdW-DF2's lattice (a = 5.349 Å), and is 10.7 Å thick, with its lowest 50% of atoms held and Si outermost. In rev-vdW-DF2 it had the lowest surface energy of 18 endings of 9 low-index faces that aren't polar, each in its smallest cell, at chemical potentials midway between those of the film's equilibria with its two neighbouring solids. In rev-vdW-DF2's tests of this slab with Cl, CO and an adatom, a finer k-mesh than the energies' moved an energy of adsorption by up to 0.02 eV (1.6%), a wider cell (where the site was the same) by 0.01 eV (1.2%), and more held layers by 0.09 eV (7.5%), where the percentages are of those energies' mean size.", "method": "Plane-wave PAW DFT in our DFT code. rev-vdW-DF2 made the structures and vibrations, from starts that learned potentials proposed, and r²SCAN+rVV10, optB88-vdW and RPBE are single points on those structures. optB88-vdW is close kin to rev-vdW-DF2, so their agreement shows little, and RPBE has no dispersion, so it binds large fragments too weakly. A star marks what is adsorbed. Each fragment is alone in its cell on a clean face, where a film that grows is crowded and rough. Energies are electronic, with no zero-point energy unless they say so. The slab is Co36Si72, with its lowest 54 atoms held, in a cell of 1.12 nm² by 27.5 Å, with a dipole correction. Its k-mesh is 2×2 shifted for structures and 3×3 shifted for energies, which are extrapolated from a Gaussian smearing of 0.2 eV. Each energy had a search for lower electronic states. rev-vdW-DF2's also tested for a magnet, and the other methods have spin only where it found one. Wavenumbers are with the slab held still, so by the reduced mass the stretch of a bond to one of its atoms is too low, by up to about half where that atom is much the lighter. Reactants and products are each at their lowest found, and apart, from runs that aren't among those timed here. Atoms count as bonded within 1.22 times the sum of their covalent radii plus 0.1 Å, and hollows of different stacking aren't told apart.", "search": "The learned potential PET-MAD began 18 scans and 40 guesses with the bonds half made, and refined the lowest, which it also tried at 24 other places. Another learned potential climbed from 32 copies of the lowest tops. DFT tried 3 of the lowest paths, and a lower one may exist. Moves between sites and conformers are taken to be faster than the step. One calculator jumped between all these structures, which is the likely cause of any warning on its trajectory's energy.", "known_errors": ["Against 15 barriers of small molecules on Ru, Rh, Ir and NiAl, derived from measurements (three are those of functionals that match molecular beams, one of them RPBE), the mean absolute error was 0.41 eV (46% of the mean size) in rev-vdW-DF2, 0.50 (55%) in r²SCAN+rVV10, 0.35 (39%) in optB88-vdW and 0.16 (18%) in RPBE. On average rev-vdW-DF2 put the 7 from the gas 0.56 eV (77%) too low, the 5 splittings on the surface 0.29 eV (31%) too low and the 3 recombinations 0.28 eV (22%) too high. In rev-vdW-DF2, 29 differences between them of over 0.2 eV (0.87 on average) were 58% off, and 86% had the right sign. So rev-vdW-DF2 missed our pass mark (0.2 eV and 25%, with differences under 50% off and 85% right in sign). RPBE met it. Trends between faces are barely tested. No measured case had a halogen, a precursor or a large ligand, or was on Mo or a silicide.", "A random 162 steps were searched again on PET-MAD alone, about three times as hard and from another seed. In rev-vdW-DF2 its top was over 0.1 eV lower (about 14% of a typical barrier) in 24, and that much higher in 11. Only 10 of the lower ones were converged saddles that lead to the products, and those were at most 0.5 eV lower.", "As a test of the program alone, VASP made r²SCAN+rVV10 single points on the same structures for 1099 steps of smaller fragments without spin. Its barriers differed from our DFT code's by a mean 0.004 eV (0.6% of their mean size), and by at most 0.03."], "outcome": "The top is a saddle that was converged on DFT's forces, with a negative curvature along its mode. DFT relaxations from its two sides gave the structures before and after it. Those could stop at 0.05 eV/Å, so either may be a shelf and no true minimum.", "top_above_the_reactants_eV": {"rev-vdW-DF2": 0.35, "r²SCAN+rVV10": 0.3, "optB88-vdW": 0.38, "RPBE": 0.38, "range": "0.08 eV, 23% of their mean size (0.08 eV without RPBE)"}, "reaction_energy_eV": {"rev-vdW-DF2": 0.17, "r²SCAN+rVV10": 0.02, "optB88-vdW": 0.23, "RPBE": 0.19, "range": "0.21 eV, 138% of their mean size (0.21 eV without RPBE)", "signs": "too near zero to tell"}, "rates": {"about": "By transition-state theory, at kT/h over the highest in free energy of the top and the two sides, with no tunnelling, diffusion or count of equivalent paths. Where two fragments meet, a constant is per site, and is to be multiplied by both coverages. The adsorbate's atoms vibrate harmonically on a rigid slab, with imaginary modes and those under 50 cm⁻¹ raised to that, which understates the entropy of what is loosely bound.", "°C": [200, 300, 400], "forward": {"rev-vdW-DF2_zero_point_change_to_the_top_eV": -0.02, "rev-vdW-DF2_prefactor_over_the_top_at_300_°C_per_s": "4.0e+12", "log10_rate_constant_per_s": {"rev-vdW-DF2": [9.0, 9.6, 10.1], "r²SCAN+rVV10": [9.6, 10.1, 10.5], "optB88-vdW": [8.7, 9.4, 9.9], "RPBE": [8.7, 9.4, 9.9], "range": [0.9, 0.7, 0.6], "range_without_RPBE": [0.9, 0.7, 0.6]}}, "backward": {"rev-vdW-DF2_zero_point_change_to_the_top_eV": -0.01, "rev-vdW-DF2_prefactor_over_the_top_at_300_°C_per_s": "3.9e+12", "log10_rate_constant_per_s": {"rev-vdW-DF2": [10.7, 11.0, 11.2], "r²SCAN+rVV10": [9.6, 10.2, 10.5], "optB88-vdW": [11.1, 11.4, 11.5], "RPBE": [10.6, 11.0, 11.2], "range": [1.5, 1.2, 1.0], "range_without_RPBE": [1.5, 1.2, 1.0]}}}, "in_rev-vdW-DF2": {"apart": {"SiCl2F*": "Si to 1 Co and 2 Si", "Cl*": "Cl to 1 Co and 1 Si", "SiClF*": "Si to 1 Co and 1 Si"}, "along_the_path": {"before": {"eV_against_the_top_on_the_structures_mesh": -0.35, "parting_Si2–Cl3_Å": 2.09, "bonded": "Si to 1 Co and 2 Si"}, "top": {"eV_against_the_top_on_the_structures_mesh": 0.0, "parting_Si2–Cl3_Å": 2.9, "bonded": "Si to 1 Co and 2 Si; Cl to 1 Si"}, "after": {"eV_against_the_top_on_the_structures_mesh": -0.18, "parting_Si2–Cl3_Å": 3.57, "bonded": "Si to 1 Co and 1 Si; Cl to 1 Co and 1 Si"}}, "at_the_top": {"bonds_to_the_slab_Å": {"Si2–Co(s)": [2.18], "Si2–Si(s)": [2.5, 2.85], "Cl3–Si(s)": [2.18]}, "own_bonds_Å": {"F1–Si2": 1.61, "Si2–Cl4": 2.06}, "bader_charge_e": -0.51, "bader_charges_e": {"F1": -0.85, "Si2": 1.75, "Cl3": -0.69, "Cl4": -0.72}, "work_function_eV": {"clean": 5.15, "with_it": 5.36}, "d_band_centre_of_the_bonded_atoms_when_clean_eV": -1.26, "largest_move_of_a_slab_atom_Å": 0.24, "wavenumbers_cm-1": "62i 46 52 68 131 141 188 199 274 303 550 831", "structure_Å": "F1 0.00 0.00 2.49; Si2 1.21 -0.68 1.67; Cl3 -0.58 -2.90 2.20; Cl4 2.61 -1.05 3.13; Co(s) 1.40 -1.16 -0.45; Si(s) -0.52 -2.32 0.10; Si(s) 1.48 1.17 0.01"}}, "run_times": ["a search for a fragment's poses with the learned potential PET-MAD (112 atoms): 362 s on 16 vCPUs (AMD EPYC).", "a search for a step's saddles with the learned potential PET-MAD (112 atoms): 955 s on 16 vCPUs (AMD EPYC).", "rev-vdW-DF2 search for a saddle and its ends in our DFT code, with the learned potential PET-MAD choosing the steps, 2 runs (112 atoms): 479 to 512 s each on 16 vCPUs (AMD EPYC).", "rev-vdW-DF2 relaxation of a slab in our DFT code (108 atoms): 32 s on 16 vCPUs (AMD EPYC).", "rev-vdW-DF2 single point on a slab in our DFT code, with a search for lower electronic states, 3 runs (108 to 112 atoms): 19 to 245 s each on 16 vCPUs (AMD EPYC).", "r²SCAN+rVV10 single point on a slab in our DFT code, with a search for lower electronic states, 2 runs (108 to 112 atoms): 115 to 153 s each on 16 vCPUs (AMD EPYC).", "optB88-vdW single point on a slab in our DFT code, with a search for lower electronic states, 2 runs (108 to 112 atoms): 45 to 69 s each on 16 vCPUs (AMD EPYC).", "RPBE single point on a slab in our DFT code, with a search for lower electronic states, 2 runs (108 to 112 atoms): 32 to 34 s each on 16 vCPUs (AMD EPYC).", "searches for saddles and their ends with a learned potential, and not DFT (112 atoms): 24 s on one shared H100.", "rev-vdW-DF2 force constants of an adsorbate by finite differences in our DFT code (112 atoms): 315 s on 16 vCPUs (AMD EPYC)."]}